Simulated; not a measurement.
{"formula": "Pb2PaMoO6", "space_group": "C2/m", "property": "altermagnetism and spin splitting", "method": {"name": "r²SCAN+U (U = 2.7 eV on Mo)", "program": "dft", "known_error": "Its classing of a given order agreed with a second analysis for all 137 antiferromagnets in our tests, so it is as sure as the calculated order and structure."}, "notes": ["These values belong to the calculated collinear order, which may well not be the real one, and another order would have others.", "In the calculated order, spins are opposed in half of the Mo–Mo pairs at 5.88 Å and in all at 5.92 Å. The real crystal's pattern can be another.", "The values leave out spin–orbit coupling.", "The remaining notes are on the crystal's structure and ground state.", "Few compounds of Pa have been made, so a missing competing phase is likelier than usual.", "The ground state's two gaps alone don't show whether spin–orbit coupling has inverted the bands.", "The gap in r²SCAN+U may be too narrow, but a U on Mo or W can also open a gap in a crystal that is really a metal.", "r²SCAN+U can choose the wrong magnetic order, or give one to a crystal that really has none."], "values": {"is_altermagnet": false, "largest_spin_moment_within_a_sphere_μB": 1.75}, "structure": {"cell": {"a": 10.164, "b": 5.921, "c": 6.115, "beta": 125.61}, "sites": [["Pb", "4i", 0.2454, 0, 0.7087], ["Pa", "2a", 0, 0, 0], ["Mo", "2d", 0, 0.5, 0.5], ["O", "4i", 0.2497, 0, 0.1717], ["O", "8j", 0.0576, 0.2547, 0.3113]], "relaxed_in": "r²SCAN+U (U = 2.7 eV on Mo)", "starting_structure": "a calculated one from the Alexandria database"}, "ground_state": {"method": "r²SCAN+U", "program": "dft", "energy_above_hull_meV_per_atom": 39, "magnetic_order": "antiferromagnetic"}, "notes_on_the_results": {"notes": ["It isn't an altermagnet, since a translation takes one spin's atoms to the other's, which makes the two spins' bands the same at every k-point. None of the orders that were searched is one."]}}